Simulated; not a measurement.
{"formula": "Mg2CrV3O8", "space_group": "R-3", "property": "magnetic ordering temperature, exchange couplings and magnons", "method": {"name": "r²SCAN+U (U = 1 eV on Cr and 1 eV on V) fit to collinear orders' energies, with a classical Monte Carlo", "program": "The DFT code and UppASD 6.0.2", "known_error": "On oxides and fluorides with a U it was mostly too low, and came within a quarter of the measured ordering temperature for 7 of 9 in our first test but only 1 of 11 in a second, where it gave 0.1 to 2 times the measured one, and it was far too high for a ferromagnetic iodide."}, "notes": ["The couplings are from the energies of collinear orders, with the relaxed crystal held. 24 runs were made, in cells of up to 28 atoms. The k-meshes have 32 to 64 points.", "In a ferrimagnet the Curie–Weiss temperature describes only the susceptibility far above the transition, and says little about the transition itself.", "The Curie–Weiss temperature is much rougher than an ordering temperature, and can have the wrong sign where couplings compete.", "A coupling's neighbours are the number of such pairs that an atom of its first site has, on average.", "With a U the couplings and magnons may still be too strong. Classical spins order too low, which can hide that in the temperature.", "The remaining notes are on the crystal's structure and ground state.", "In our tests on oxides, the gap in r²SCAN with a U missed measured ones by 0.5 eV on average, and was about as often too wide as too narrow.", "r²SCAN+U can choose the wrong magnetic order, or give one to a crystal that really has none.", "With a U, an order of the d orbitals can distort a crystal far more than it really does."], "values": {"curie_temperature_K": 77, "mean_field_temperature_K": 143, "curie_weiss_temperature_K": -102, "model_keeps_the_order": true, "magnon_bandwidth_meV": 37, "spin_wave_stiffness_meV_Å2": 86, "exchange_stiffness_pJ_per_m": 0.7, "mean_spins_with_what_they_induce_μB": {"Cr": 3.0, "V": 2.0}, "chief_couplings": [{"pair": "Cr–V", "distance_Å": 2.97, "neighbours": 6, "spins": "opposed", "J_meV": -9.4}, {"pair": "Cr–V", "distance_Å": 5.15, "neighbours": 6, "spins": "opposed", "J_meV": 0.26}, {"pair": "Cr–V", "distance_Å": 5.15, "neighbours": 6, "spins": "opposed", "J_meV": -0.15}, {"pair": "V–V", "distance_Å": 2.97, "neighbours": 4, "spins": "parallel", "J_meV": 3.3}, {"pair": "V–V", "distance_Å": 5.15, "neighbours": 4, "spins": "parallel", "J_meV": -0.46}, {"pair": "V–V", "distance_Å": 5.95, "neighbours": 2, "spins": "parallel", "J_meV": -1.1}, {"pair": "V–V", "distance_Å": 5.95, "neighbours": 2, "spins": "parallel", "J_meV": -0.5}, {"pair": "V–V", "distance_Å": 5.95, "neighbours": 2, "spins": "parallel", "J_meV": 0.5}]}, "structure": {"cell": {"a": 5.946, "c": 14.558}, "sites": [["Mg", "6c", 0, 0, 0.3745], ["Cr", "3a", 0, 0, 0], ["V", "9d", 0.5, 0, 0.5], ["O", "6c", 0, 0, 0.2388], ["O", "18f", 0.0274, 0.5053, 0.7516]], "relaxed_in": "r²SCAN+U (U = 1 eV on Cr and 1 eV on V)", "starting_structure": "a guess, made by putting other elements into another crystal's structure, and relaxing or resizing it with learned potentials"}, "ground_state": {"method": "r²SCAN+U", "program": "dft", "energy_above_hull_meV_per_atom": 2, "magnetic_order": "ferrimagnetic"}, "notes_on_the_results": {"notes": ["They are fitted to E = −Σ J e·e over pairs of unit vectors, so a positive J favours parallel spins. There are 16 couplings, out to 6.6 Å, which take in those of longer bonds. Of the couplings, 8 are too small to tell from none, and taken as none. The fit misses the energies by 0.13 meV per spin, where those energies span 28 meV per spin.", "All of one atom's couplings add up to: Cr +55.5, V +27.8 meV. In such a sum each counts as positive where it favours this order. In the model, parallel spins lie 28 meV per spin above this order, with the structure held.", "In the model this order is stable against every small turn, so no spiral, canting or other order lies lower.", "The magnons are from linear spin-wave theory without anisotropy. Their stiffness is the geometric mean of three principal values that run from 57 to 200 meV Å².", "With the same couplings, quantum spins that all had one S would have mean-field and Curie–Weiss temperatures (S + 1)/S times as large as these classical ones. But the model's moments differ in size, and if the real spins do too, no such factor holds.", "The remaining notes are on the crystal's structure and ground state.", "The crystal's structure is within 0.1 Å of space group R-3m.", "The crystal's relaxation began in space group R-3m with 14 atoms in the primitive cell, and didn't keep that symmetry."]}, "run_times": {"this_property": ["r²SCAN+U single point, 7 runs (spin-polarised): from 10 s (14 atoms, 4×4×4 k-mesh) to 29 s (28 atoms, 32 k-points) on 4 vCPUs (AMD EPYC), summing to 2.7 min.", "r²SCAN+U single point, 17 runs (28 atoms, spin-polarised): from 18 s to 43 s (both of those: 36 k-points) on 16 vCPUs (AMD EPYC), summing to 7.8 min.", "UppASD, classical Heisenberg Monte Carlo temperature scan with the model's ground state and spin waves (4 spins and 39 couplings per cell, supercells of some thousands of spins): 13 s on 16 vCPUs (Intel Xeon).", "Together these used 2.3 vCPU-hours."]}}